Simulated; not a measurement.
{"formula": "BaCeAgTe2Se", "space_group": "Cmcm", "property": "a calculation that gave no result", "of": {"calculation": "an absorption spectrum", "settings": {"gap": "HSE06", "wavelength": 589, "thickness": 500}}, "method": {"name": "an absorption spectrum, for the crystal as relaxed in r²SCAN+rVV10", "program": "dft"}, "notes": ["The remaining notes are on the crystal's structure and ground state.", "r²SCAN leaves the 4f electron of trivalent Ce at the Fermi level, which can make an insulator a metal. A partly filled 4f shell has several states in r²SCAN, and a calculation can end in one that is up to 0.1 eV per atom above the lowest.", "Beside the open 4f shell of trivalent Ce, Eu or Yb, the gap in r²SCAN+rVV10 usually opens at the 4f levels, and was 4 to 8 times too narrow in our tests on five oxides.", "r²SCAN+rVV10 can choose the wrong magnetic order, or give one to a crystal that really has none."], "caution": "The crystal's structure or ground state is in some doubt; see the notes after the results.", "structure": {"cell": {"a": 4.543, "b": 14.88, "c": 11.172}, "sites": [["Ag", "4c", 0, 0.474, 0.25], ["Ba", "4c", 0, 0.7352, 0.25], ["Ce", "4a", 0, 0, 0], ["Te", "8f", 0, 0.3548, 0.0576], ["Se", "4c", 0, 0.0738, 0.25]], "relaxed_in": "r²SCAN+rVV10", "starting_structure": "a calculated one from the Open Quantum Materials Database"}, "ground_state": {"method": "r²SCAN+rVV10", "program": "dft", "energy_above_hull_meV_per_atom": 0, "magnetic_order": "antiferromagnetic", "kind_of_order_is_decided_in_this_method": false}, "notes_on_the_results": {"notes": ["The electrons settled in another state when the spectrum was calculated.", "The remaining notes are on the crystal's structure and ground state.", "The magnetic order is undecided, since the states that were compared may fill their orbitals differently."]}, "run_times": {"this_calculation": ["r²SCAN+rVV10 single point with independent-particle optics, with its SCF unconverged, 3 runs (24 atoms, 60 k-points, spin-polarised): from 9.7 min (199 empty bands) to 21 min (1 k-point for the optics, 107 empty bands) on 16 vCPUs (Intel Xeon), summing to 46 min.", "r²SCAN+rVV10 single point with independent-particle optics (24 atoms, 60 k-points, 1 k-point for the optics, 107 empty bands, spin-polarised): 28 min on 32 vCPUs (Intel Xeon).", "Together these used 27 vCPU-hours."]}}